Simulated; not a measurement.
{"formula": "VRh2Zn", "space_group": "Pmmm", "property": "magnetic moments under pressure", "method": {"name": "r²SCAN, from cells of slightly less and more volume with the shape and atoms relaxed, at 0 K", "program": "dft", "known_error": "In our tests of r²SCAN on three strongly magnetic metals, the net moment's fall with pressure was within 12% of the measured one in two of them, but three times too small in YFe₂, and in 29 crystals whose d ln m/d ln V was 1 or more, another meta-GGA found no magnetic order in half, and typically differed by a factor of two in the rest."}, "notes": ["The remaining notes are on the crystal's structure and ground state.", "r²SCAN can give a metal moments that are too large, or that the real one lacks, and can choose the wrong order."], "structure": {"cell": {"a": 2.968, "b": 5.89, "c": 6.152}, "sites": [["V", "2m", 0, 0.2292, 0], ["Rh", "2s", 0.5, 0, 0.2611], ["Rh", "2t", 0.5, 0.5, 0.2329], ["Zn", "2n", 0, 0.2653, 0.5]], "relaxed_in": "r²SCAN", "starting_structure": "a calculated one from the Alexandria database"}, "values": {"log_moment_slope_with_log_volume": 1.22, "hydrostatic_bulk_modulus_GPa": 215}, "ground_state": {"method": "r²SCAN", "program": "dft", "energy_above_hull_meV_per_atom": 6, "magnetic_order": "antiferromagnetic"}, "notes_on_the_results": {"notes": ["With 2% less and more volume (steps of 0.02 in ln V), and the shape and atoms relaxed, in the same magnetic order, the pressure changes by +4.51 and −4.08 GPa, which is a bulk modulus of 215 GPa. Each 1% of volume changes a by 0.35%, b by 0.32% and c by 0.33%.", "The integral of the spin density's size, which is 0.36 μB per atom, changes by −2.45% when squeezed and by +2.45% when stretched, so d ln m/d ln V is 1.22.", "The remaining notes are on the crystal's structure and ground state.", "The crystal's relaxation began in space group P4/mmm with 4 atoms in the primitive cell, and didn't keep that symmetry.", "Against the structure on which the magnetic orders were first compared, the lowest one's relaxation shifts atoms by up to 0.12 Å."]}, "run_times": {"this_property": ["r²SCAN relaxation in a fixed cell, 8 runs (16 atoms, 396 k-points, spin-polarised): from 57 s (3 steps) to 85 s (4 steps) on 16 vCPUs (AMD EPYC), summing to 9.0 min."]}}